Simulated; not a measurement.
{"formula": "ThRu", "space_group": "Cmcm", "property": "relaxed structure and formation energy", "method": {"name": "r²SCAN", "program": "our DFT code", "known_error": "On alloys and other crystals with few anions or none in our tests, it missed measured formation enthalpies by 0.05 eV per atom and volumes by 1.5% on average. Its competing phases and elements may have used one too. Put on one zero, their energies agreed within 0.13 meV per atom in nine of ten, but about one magnetic run in fifty ended in another state."}, "notes": ["A learned potential took the relaxation's first steps, and DFT finished it. No distortion of lower symmetry was looked for, except any that an order of spins or orbitals brings, so the crystal may be unstable against one.", "The values with spin–orbit coupling rest on a further run, with no atom moved. All the others leave it out. In our tests on ThN and ThTe, the coupling raised the formation energy by 0.01 eV per atom in our DFT code, but by 0.06 and 0.03 in VASP.", "The hull is built from a list of measured and predicted phases of these elements, in the same method. Most of those were relaxed by a learned potential and then loosely by DFT, which in a few left the potential's cell as it was.", "In our tests the cohesive energies of 22 transition metals missed by 0.4 eV per atom on average, and a compound carries its elements' errors in proportion.", "In our tests the cohesive energies of Th to Cm missed by up to 1 eV per atom.", "The states at the Fermi level are averaged over about 0.1 eV.", "The formation energy is relative to fcc Th and hcp Ru.", "Thorium has no stable isotope, so this crystal is radioactive."], "structure": {"cell": {"a": 3.852, "b": 11.773, "c": 3.936}, "sites": [["Th", "4c", 0, 0.136, 0.25], ["Ru", "4c", 0, 0.4073, 0.25]], "relaxed_in": "r²SCAN", "before_relaxation": {"source": "a calculated one from the Materials Project", "space_group": "Cmcm", "cell": {"a": 3.859, "b": 11.706, "c": 3.957}, "sites": [["Th", "4c", 0, 0.1362, 0.25], ["Ru", "4c", 0, 0.4072, 0.25]]}}, "values": {"formation_energy_eV_per_atom": -0.542, "energy_above_hull_meV_per_atom": 0, "cohesive_energy_eV_per_atom": 6.66, "band_gap_eV": 0.0, "states_at_fermi_level_per_eV_per_atom": 0.6, "unenhanced_sommerfeld_coefficient_mJ_per_K2_per_mol_of_atoms": 1.42, "density_g_per_cm3": 12.4, "volume_Å3_per_atom": 22.31, "magnetic_order": "none", "formation_energy_with_spin_orbit_eV_per_atom": -0.557, "band_gap_with_spin_orbit_eV": 0.0, "states_at_fermi_level_with_spin_orbit_per_eV_per_atom": 0.61, "dimensions_of_bonding": 3, "is_polar": false, "nearest_neighbours_Å": {"Th–Ru": 2.8}, "neighbours": {"Th": "7 Ru (4 at 2.80, 1 at 3.19 and 2 at 3.31 Å) and 10 Th (2 at 3.76, 6 at 3.85 and 2 at 3.94 Å)", "Ru": "7 Th (4 at 2.80, 1 at 3.19 and 2 at 3.31 Å) and 2 Ru at 2.94 Å"}, "lowest_mixture_of_other_formulas": [{"formula": "Th4Ru3", "space_group": "C2/m", "share_of_atoms": 0.7, "formation_energy_eV_per_atom": -0.484, "structure_is_by_analogy": true}, {"formula": "ThRu2", "space_group": "Fd-3m", "share_of_atoms": 0.3, "formation_energy_eV_per_atom": -0.301, "structure_is_from": "the Materials Project"}], "energy_above_that_mixture_meV_per_atom": -113}, "measured": ["Measured: formation enthalpy -121.8 kJ/mol (orthorhombic, 298 K)."], "notes_on_the_results": {"notes": ["Learned potentials relaxed some other structures of this formula and put them higher, and DFT didn't calculate them. The nearest is in space group Pm-3m, and is estimated to lie about 95 meV per atom higher.", "The relaxed crystal is itself among the listed phases, one from the Materials Project, and the Materials Project or the COD lists a sample in its space group.", "No lower state came from starting with parallel or opposed spins."]}, "run_times": {"relaxation_and_ground_state": ["Our DFT code, r²SCAN single point, 11 runs: from 6 s (4 atoms, 540 k-points, light settings) to 25 s (8 atoms, 200 k-points, spin-polarised, light settings) on 4 vCPUs, summing to 2.0 min.", "Our DFT code, r²SCAN single point, 2 runs (8 atoms, 270 k-points, spin-polarised, light settings): 10 to 11 s each on 16 vCPUs (AMD EPYC).", "Our DFT code, r²SCAN relaxation (4 atoms, 400 k-points, 5 steps): 11 s on 4 vCPUs (AMD EPYC).", "Our DFT code, r²SCAN relaxation (4 atoms, 2,304 k-points, 5 steps): 10 s on 16 vCPUs (AMD EPYC).", "Our DFT code, r²SCAN single point with band energies (4 atoms, 480 k-points, bands at 375 k-points): 12 s on 4 vCPUs (AMD EPYC).", "Our DFT code, r²SCAN single point with density of states (4 atoms, 1,500 k-points): 20 s on 4 vCPUs (AMD EPYC).", "Our DFT code, r²SCAN+SOC single point with density of states (4 atoms, 1,500 k-points): 20 s on 16 vCPUs (AMD EPYC).", "Together these used 24 vCPU-minutes."]}}